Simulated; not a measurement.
{"formula": "Pb2ZrTiO6", "space_group": "R3m", "property": "a dopant's or impurity's charge states, levels and formation energy", "of": {"defect": "Ta on Ti's site"}, "series": ["Guests on Ti's site in Pb2ZrTiO6 (R3m)", "Ta on Ti's site in different crystals"], "results": {"r²SCAN": {"method": {"name": "r²SCAN supercell at one k-point, searched from several starting structures in PBEsol, corrected for its size, and set against HSE06's band edges, with the energies of the states that are stable or nearly so from a larger supercell of 130 atoms", "program": "VASP 6.6.1 for the supercells and the alignment of the band edges, and our DFT code for the host's permittivities, gap in HSE06 and competing phases, with our own scripts for the search, the relaxations and the size correction", "known_error": "As it's run here, against 33 measured levels of 4d and 5d metals on a site (21 in Si or Ge), this method was 0.18 eV off on average, or 14% of the gap (35% at worst), and mostly too high, where guessing mid-gap is 26% off. Any that it didn't find in the gap (5) count as at its edge. That passed our mark. As it's run here, 16 levels of single donors were 0.12 eV from measured ones on average, or 39% of their mean depth. It gave no value for 4 more, which may be the harder ones. The tests of the method as it's run here weren't blind: the calculation, and our rules for which values count, were refined after results on those cases had been seen, though nothing was fitted to them. With earlier builds and no larger supercell, a blind test missed our pass mark on 20 donors, whose depths were 0.15 eV from measured ones on average (75% of the mean depth). Formation energies were checked only for 8 interstitial 3d metals in Si, and were 0.43 eV (16%) from measured ones on average, and mostly too low.", "formation_energies": "They are VASP's, all raised by 0.01 eV, which is our DFT code's difference from it on single points at a charge of +1, each with its own elements. That is because VASP's PAW files here are lighter."}, "values": {"host_band_gap_in_HSE06_eV": 3.88, "stable_charges": [1], "further_charges_may_be_stable": true, "transition_levels": [], "formation_energy_with_fermi_level_at_valence_band_top_eV": {"+1": -2.31}, "formation_energy_with_fermi_level_in_mid_gap_eV": -0.37, "growth_for_these_energies": {"favours_the_defect": "most", "chemical_potentials_from_elements_at_0_K_eV": {"Ta": -5.25, "Ti": -5.26}, "in_equilibrium_with": ["the phases into which the crystal would decompose, in its place", "elemental Pb", "solid PbO from the Materials Project", "solid PbTiO₃ from the Materials Project", "solid Pb₄Zr₂Ta₂O₁₃ (structure by analogy)", "solid ZrO₂ from the Materials Project"]}}, "bader_charges": {"method": "Bader's partition of r²SCAN's density in our DFT code, on VASP's structures and spins, in units of e. They are usually much smaller than formal charges.", "by_the_cell's_charge": {"+1": {"guest": 3.04, "atom_that_it_replaces": 2.35, "nearest_neighbours": [{"element": "O", "count": 6, "mean_charge": -1.32, "in_the_perfect_crystal": -1.3}]}}}, "second_code": {"method": "Our DFT code repeated the stable states in r²SCAN as single points on VASP's structures and spins, with its own PAW files and its own energies of the elements. It then searched each for a lower electronic state, with the spin free and the atoms held. The structures, the band edges, any change in a larger supercell and any hydrogen-like estimate are taken from the first calculation, so those aren't checked. For a localised carrier only the closed shell at its structure was repeated, since its energy is taken from that.", "formation_energy_from_the_elements_in_mid_gap": {"VASP_eV": -0.36, "dft_eV": -0.36, "difference_as_percent": 1.6}, "search_by_charge": {"+1": "It found no state more than 0.05 eV lower."}}}, "HSE06": {"method": {"name": "HSE06 supercell at one k-point, with the atoms relaxed from where r²SCAN left them after a search in PBEsol, and corrected for its size, with r²SCAN's changes of energy in a larger supercell of 130 atoms", "program": "Our DFT code, after the semilocal runs in VASP 6.6.1, with our own scripts for the search, the relaxations and the size correction", "known_error": "As it's run here, against 33 measured levels of 4d and 5d metals on a site (21 in Si or Ge), this method was 0.12 eV off on average, or 10% of the gap (32% at worst), and mostly too high, where guessing mid-gap is 26% off. Any that it didn't find in the gap (6) count as at its edge. That passed our mark. As it's run here, 19 levels of single donors were 0.10 eV from measured ones on average, or 32% of their mean depth. It gave no value for 1 more, which may be the harder ones. The tests of the method as it's run here weren't blind: the calculation, and our rules for which values count, were refined after results on those cases had been seen, though nothing was fitted to them. With an earlier build of VASP, no larger supercell and the atoms held, a blind test missed our pass mark on 20 donors, whose depths were 0.13 eV from measured ones on average (59% of the mean depth)."}, "values": {"host_band_gap_eV": 3.92, "stable_charges": null, "transition_levels": [{"charges": "+1/0", "above_valence_band_eV": null, "below_conduction_band_eV": null}]}}, "DD-RSH-CAM": {"method": {"name": "DD-RSH-CAM supercell at one k-point, with the atoms relaxed from where r²SCAN left them after a search in PBEsol, and corrected for its size, with r²SCAN's changes of energy in a larger supercell of 130 atoms", "program": "Our DFT code, after the semilocal runs in VASP 6.6.1, with our own scripts for the search, the relaxations and the size correction", "known_error": "As it's run here, against 31 measured levels of 4d and 5d metals on a site (21 in Si or Ge), this method was 0.17 eV off on average, or 13% of the gap (32% at worst), and mostly too high, where guessing mid-gap is 25% off. Any that it didn't find in the gap (6) count as at its edge. That passed our mark. It gave no value for 2 more. As it's run here, 20 levels of single donors were 0.15 eV from measured ones on average, or 50% of their mean depth, and mostly too deep. The tests of the method as it's run here weren't blind: the calculation, and our rules for which values count, were refined after results on those cases had been seen, though nothing was fitted to them. With an earlier build of VASP, no larger supercell and the atoms held, a blind test missed our pass mark on 17 donors, whose depths were 0.19 eV from measured ones on average (79% of the mean depth)."}, "values": {"host_band_gap_eV": 4.42, "stable_charges": null, "transition_levels": [{"charges": "+1/0", "above_valence_band_eV": null, "below_conduction_band_eV": null}]}}}, "agreement": "This defect has settled charges or levels only in r²SCAN, so no other functional confirms them.", "formation_energy_from_the_elements_in_mid_gap": {"about": "The guest comes from its element at 0 K, and any atom that it replaces returns to its own, so no compound limits their chemical potentials. The Fermi level is in the middle of HSE06's gap, and each method has its own lowest charge there. The elements have r²SCAN's structures and magnetic orders in each method, but for weak moments and moves worth under 0.05 eV, and any change that r²SCAN found in a larger supercell is added in each. Unless it's noted otherwise, the r²SCAN and rev-vdW-DF2 values are VASP's, shifted by our DFT code's difference from it on single points in r²SCAN. The HSE06 value comes from the same code and supercells as its levels, with no dispersion forces. The rev-vdW-DF2 value comes from single points in VASP on r²SCAN's structures and spins, at each charge within 0.5 eV of the lowest in r²SCAN. HSE06's and rev-vdW-DF2's formation energies haven't been checked against measurements. HSE06's value rests on elemental Ta and Ti, and a hybrid is poorly suited to a metal with partly filled d bands.", "r²SCAN": {"program": "VASP, shifted towards our DFT code", "charge": 1, "energy_eV": -0.36}, "HSE06": {"program": "our DFT code", "charge": 1, "energy_eV": -0.34, "by_charge_with_fermi_level_at_valence_band_top_eV": {"+1": -2.29}}, "rev-vdW-DF2": {"program": "VASP, shifted towards our DFT code", "charge": 1, "energy_eV": -0.2}, "agreement": {"on_the_sign": "they agree", "spread_eV": 0.16, "spread_as_percent_of_the_mean_size": 53}}, "explaining_quantities": {"about": "These are for the first supercell, and the charges that came out stable, except those whose energy is only an estimate. Each functional relaxes from the last one's structure, and stops once it's predicted to gain under 8 meV more (16 in r²SCAN, after its first step), so distances may be a few hundredths of an Å off its own minimum, or still the last one's. One k-point can split bonds that should be equal, by as much as 6% for a soft centre in a narrow gap, and so a splitting of that size doesn't show a real distortion. A guest's move off its site may be false too. Orbitals are Kohn–Sham ones at the supercell's one k-point, which misses the band edges, and count from that functional's own valence-band top with no correction for the cell's charge, so they aren't transition levels. The nearest atoms needn't all be bonded.", "host_band_edges_on_r²SCAN's_structure_with_the_mean_potentials_aligned": {"r²SCAN": {"valence_band_top_eV": 0.0, "conduction_band_bottom_eV": 2.99}, "HSE06": {"valence_band_top_eV": -0.43, "conduction_band_bottom_eV": 3.45}}, "host_static_permittivity_in_r²SCAN_principal_values": [30.0, 177.4, 177.4], "r²SCAN": {"moments_and_shares": "within VASP's atomic spheres", "nearest_atoms_of_the_replaced_atom_Å": {"O": [1.9, 1.9, 1.9, 2.07, 2.07, 2.07]}, "by_charge": {"+1": {"no_atom_moved_in_this_functional": true, "nearest_atoms_Å": {"O": [1.94, 1.94, 1.95, 2.04, 2.04, 2.04]}, "guest_off_its_site_Å": 0.06, "largest_move_of_a_host_atom_Å": 0.19, "the_cell's_moment_μB": 0, "highest_filled_orbital": {"eV": -0.3, "percent_on_the_guest": 0}, "lowest_empty_orbital": {"eV": 3.09, "percent_on_the_guest": 2}}, "0": {"is_settled": false, "nearest_atoms_Å": {"O": [1.93, 1.93, 1.94, 2.03, 2.04, 2.05]}, "guest_off_its_site_Å": 0.04, "largest_move_of_a_host_atom_Å": 0.21, "percent_of_the_trapped_carrier_on_the_guest": 0}}}, "HSE06": {"moments_and_shares": "Hirshfeld's and Voronoi's, in our DFT code", "nearest_atoms_of_the_replaced_atom_Å": {"O": [1.88, 1.88, 1.89, 2.09, 2.09, 2.09]}, "by_charge": {"+1": {"is_settled": false, "nearest_atoms_Å": {"O": [1.92, 1.93, 1.93, 2.05, 2.06, 2.06]}, "guest_off_its_site_Å": 0.06, "largest_move_of_a_host_atom_Å": 0.19, "the_cell's_moment_μB": 0, "highest_filled_orbital": {"eV": -0.3, "percent_on_the_guest": 0}, "lowest_empty_orbital": {"eV": 4.06, "percent_on_the_guest": 2}}, "0": {"is_settled": false, "nearest_atoms_Å": {"O": [1.92, 1.93, 1.93, 2.04, 2.05, 2.06]}, "guest_off_its_site_Å": 0.06, "largest_move_of_a_host_atom_Å": 0.22, "the_cell's_moment_μB": 1, "moment_on_the_guest_μB": 0.0, "highest_filled_orbital": {"eV": 2.2, "percent_on_the_guest": 0}, "lowest_empty_orbital": {"eV": 3.97, "percent_on_the_guest": 4}}}}, "DD-RSH-CAM": {"moments_and_shares": "Hirshfeld's and Voronoi's, in our DFT code", "nearest_atoms_of_the_replaced_atom_Å": {"O": [1.88, 1.88, 1.88, 2.09, 2.09, 2.1]}, "by_charge": {"+1": {"is_settled": false, "nearest_atoms_Å": {"O": [1.92, 1.92, 1.92, 2.05, 2.06, 2.06]}, "guest_off_its_site_Å": 0.05, "largest_move_of_a_host_atom_Å": 0.19, "the_cell's_moment_μB": 0, "highest_filled_orbital": {"eV": -0.3, "percent_on_the_guest": 0}, "lowest_empty_orbital": {"eV": 4.71, "percent_on_the_guest": 4}}, "0": {"is_settled": false, "nearest_atoms_Å": {"O": [1.92, 1.92, 1.92, 2.05, 2.05, 2.06]}, "guest_off_its_site_Å": 0.06, "largest_move_of_a_host_atom_Å": 0.23, "the_cell's_moment_μB": 1, "moment_on_the_guest_μB": 0.0, "highest_filled_orbital": {"eV": 1.47, "percent_on_the_guest": 0}, "lowest_empty_orbital": {"eV": 4.57, "percent_on_the_guest": 5}}}}}, "structure": {"host": {"relaxed_in": "r²SCAN", "relaxed_by": "our DFT code", "cell": {"a": 5.734, "c": 14.243}, "sites": [["Pb", "3a", 0, 0, 0], ["Pb", "3a", 0, 0, 0.4975], ["Zr", "3a", 0, 0, 0.7297], ["Ti", "3a", 0, 0, 0.2297], ["O", "9b", 0.1667, 0.8333, 0.2936], ["O", "9b", 0.1768, 0.8232, 0.7988]], "starting_structure": "a calculated one from the Materials Project"}, "defect_in_r²SCAN": {"supercell_vectors_Å": [[5.734, -6.621, -4.748], [-2.867, 8.276, -4.748], [5.734, 6.621, 4.748]], "the_16_nearest_atoms_from_the_guest_by_charge_Å": {"+1": [["O", 1.44, -0.84, 1.0], ["O", -1.44, -0.84, 1.0], ["O", 0.0, 1.67, 1.0], ["O", 0.0, -1.55, -1.33], ["O", -1.35, 0.77, -1.32], ["O", 1.34, 0.78, -1.32], ["Pb", 0.01, 0.04, -3.34], ["Pb", -3.01, -1.74, -0.91], ["Pb", 3.02, -1.73, -0.91], ["Pb", 0.01, 3.5, -0.92], ["Pb", 0.0, -3.35, 1.53], ["Pb", -2.91, 1.67, 1.54], ["Pb", 2.92, 1.69, 1.53], ["Pb", 0.0, -0.01, 3.88], ["Zr", 0.0, -3.31, -2.31], ["Zr", -2.88, 1.65, -2.31]], "0, not settled": [["O", -1.42, -0.84, 1.01], ["O", 1.43, -0.83, 1.0], ["O", -0.01, 1.66, 1.0], ["O", 0.01, -1.55, -1.32], ["O", -1.35, 0.77, -1.33], ["O", 1.34, 0.79, -1.33], ["Pb", 0.02, 0.05, -3.34], ["Pb", 3.05, -1.64, -0.91], ["Pb", -3.04, -1.68, -0.9], ["Pb", 0.03, 3.52, -0.94], ["Pb", -0.01, -3.34, 1.53], ["Pb", -2.93, 1.66, 1.52], ["Pb", 2.93, 1.72, 1.52], ["Pb", -0.01, -0.02, 3.87], ["Zr", 0.0, -3.3, -2.32], ["Zr", -2.87, 1.65, -2.34]]}}}, "notes": {"on all the methods": ["Charges from +1 to −1 were calculated, in a supercell of 60 atoms whose images lie 10.0 Å apart. There, at one mean-value k-point, away from Γ, VASP relaxed 16 defect structures with PBEsol, and then, with r²SCAN, the best at each charge that the defect held. A relaxation stops, often at its first step in the second functional, once it is predicted to gain under 4 meV more in the first or 8 meV in the second (16 after its first step), and that gain is counted. One that runs out of steps may have up to 50 meV left. The size correction (after Kumagai and Oba) uses a static permittivity of 30 to 177 by axis. Of the structures in PBEsol, 4 began from random distortions, at a charge of +1. Where PBEsol left other forms near the best there, the lowest few were relaxed in r²SCAN too. That stage found no clearly lower state that is counted.", "Only the nearest neighbours are listed, so longer bonds may be left out.", "Every value leaves out spin–orbit coupling, which in r²SCAN narrows the host's gap by 0.03 eV (1%). It is strong in the 5d shell of Ta, so any level or spin that involves that shell is less sure.", "The host was relaxed with its symmetry kept. On a coarser k-mesh that both codes took, VASP's gap with the supercell's PAW files differs from our DFT code's in HSE06 by −0.056 eV (−1.4%), and in DD-RSH-CAM by +0.013 eV (+0.3%). The conduction-band bottom is set by our DFT code's gap, so depths below it from VASP's cells would change by as much against VASP's own.", "DD-RSH-CAM's share of exact exchange comes from the electronic permittivity in r²SCAN, and wasn't made self-consistent. Fitted to the screening in the random-phase approximation on r²SCAN's bands, its inverse range is 1.40 Å⁻¹.", "The search can still miss a lower structure. In 91 settled defects of a random sample, twelve further random starting structures at each charge that they held lowered the least energy at some Fermi level by over 0.1 eV in 11, in r²SCAN's first supercell. The median of those falls was 0.4 eV (17% of the gap), and the largest 1.9 eV. Counting unstable charges too, 27 of 424 states fell by over 0.1 eV. This record's values include no such further random structures.", "To scale any error here, 0.1 eV is 2.6% of this crystal's gap in HSE06. The tests and other runs of ours that the methods' notes cite mostly used earlier builds of the programs."], "on r²SCAN": ["Aligned by the mean electrostatic potential, HSE06's valence-band top lies 0.43 eV below r²SCAN's, and its conduction-band bottom 0.46 eV above r²SCAN's, whose gap is 2.99 eV with the supercell's settings. Unless it is said below, a deep level stays put while those edges move, so its depth changes by that edge's shift.", "With r²SCAN, VASP also relaxed the states that are stable or nearly so in a larger supercell, of 130 atoms whose images lie 12.8 Å apart, and corrected them likewise. That changed their energies by 0.00 eV at +1 and −0.04 eV at 0 with the electron trapped. The results include those changes, while the structures and the relaxation that follows a capture are the first cell's. Any other charge takes the change of the nearest one that was repeated without a trapped carrier. Counting from the valence-band top, the first cell alone gave (+1/0) at 3.48 eV. Not all of that is settled.", "It isn't known whether the defect can turn negative.", "At a charge of +1, it has 6 O at 1.94 to 2.04 Å, where Ti had 6 O at 1.89 to 2.09 Å. At a charge of 0 the defect has the localised electron. 83% of its orbital is on one Ti. The Ti's 6 bonds to O, of 1.89 to 2.09 Å, lengthen by between 0.01 and 0.13 Å.", "These energies put the crystal 31 meV per atom above its competing phases of other formulas, so it is taken as level with them, which narrows the chemical potentials' range or fixes them.", "The following capture's numbers are only for information, and aren't settled, since the energy of one of its two charges isn't. At a charge of 0 the defect can capture a hole from the valence-band top, which frees 3.44 eV. The atoms then move, by 2.8 amu^½ Å in mass-weighted distance, and give 0.73 eV to phonons, so the emission peaks at 2.72 eV. Of that relaxation, 0.26 eV is the correction for the cell's size, mostly for the ions' polarisation beyond it. The motion and its forces are only those within the cell. By the forces that set off that motion, the phonons' mean energy is 79 meV, and so the Huang–Rhys factor is 9.1. That makes the band 0.56 eV wide at half its height in the cold, and 0.59 eV at 300 K. The two states' parabolas cross 2.5 eV up, which is the classical barrier to capture without light. Any error in HSE06's gap passes into these energies.", "Where Ta has a partly filled d or f shell, its levels are less sure, since r²SCAN misplaces such a shell. At a charge of −1 the extra electrons spread widely from each of the search's usual starting structures that settled in PBEsol, whose conduction band lies too low. So four distorted starting structures were relaxed again at a k-point where that band lies 0.11 eV higher. None gave a settled structure with those electrons localised in the gap. A DX centre isn't ruled out.", "An electron traps itself beside it by 0.44 eV, and in the perfect crystal by 0.39 eV, so the defect hardly binds it, and the energy and levels at a charge of 0 aren't counted.", "These numbers aren't settled, and are only for information. With the Fermi level at the valence-band top, the formation energy came out at 1.14 eV at a charge of 0. A localised carrier's energy is from an orbital of the distorted cell without it, and moves with its band edge from r²SCAN to HSE06. Counted from the valence-band top, the runs put the level (+1/0) at 3.44 eV.", "O₂ is taken as no richer than at 1000 K and 1 bar, and all else is at 0 K. With the Fermi level less than 2.31 eV above the valence-band top its energy is below zero, so it would form until it had pushed the Fermi level back.", "In such a compound of Pb and Ti, HSE06's gap may be too wide as well as too narrow, and the levels' depths err with it. The edges' error also passes into the formation energies of charged states, and of those with a shallow or localised carrier.", "The chemical potentials rest on energies at 0 K in r²SCAN, by our DFT code, of the elements, the host and any competing phases, each relaxed within its symmetry and searched for lower magnetic states in small cells. Those phases were picked from lists of known and predicted crystals by earlier calculations and learned potentials' estimates, so one may have been missed. Unmeasured cells that seem to be only the host with a little of the guest weren't counted.", "The potentials depend on a compound of which our lists have no measured structure. If it isn't really so stable, the defect would usually cost less."], "on HSE06": ["Our DFT code then relaxed the perfect cell and two of the defect's structures in HSE06, on the same lattice. The perfect cell's atoms moved by up to 0.04 Å, which gained 0.07 eV, and the defect's structures were given the same moves beforehand. The valence-band top and the gap of 3.92 eV are HSE06's by our DFT code for the crystal's own cell, whose atoms were relaxed likewise, but on a k-mesh and with its symmetry kept. That widened the gap by 0.04 eV.", "The study in r²SCAN has these doubts. An electron traps itself beside it by 0.44 eV, and in the perfect crystal by 0.39 eV, so the defect hardly binds it, and the energy and levels at a charge of 0 aren't counted. The hybrid started only from its structures, so a level beside a charge of 0 isn't settled here either.", "At each structure's end our DFT code searched for a lower electronic state, with the net spin free. The atoms were held in that search, so it can miss a state that is lower only once they have moved. For the states that count it found none more than 0.03 eV lower.", "With r²SCAN, VASP also relaxed the states that are stable or nearly so in a larger supercell, of 130 atoms whose images lie 12.8 Å apart, and corrected them likewise. That changed their energies by 0.00 eV at +1 and −0.04 eV at 0. HSE06 wasn't run in that cell, and its energies at those charges are given the same changes. Any other charge takes the change of the nearest one that was repeated without a trapped carrier. Where its own electron is spread and not trapped, that state takes the change of the one without it.", "As the Fermi level rises through the gap, the defect's charge seems to go from +1 to 0. (+1/0) isn't settled, and came out 3.27 eV above the valence-band top and 0.65 eV below the conduction-band bottom. No negative state was found to be stable in the gap (but no starting structure put a second electron into the first one's distortion).", "Counting from the valence-band top, the study from r²SCAN's energies, in HSE06's gap of 3.88 eV on r²SCAN's structure, has (+1/0) at 3.44 eV. That study's energy at a charge of 0 isn't plain r²SCAN's, whose self-interaction tends to spread a carrier. The trapped electron's energy is taken from its orbital, as calculated in the same structure without that carrier. Not all of that study's levels are settled.", "At a charge of +1, it has 6 O at 1.92 to 2.06 Å, where Ti had 6 O at 1.87 to 2.11 Å. At a charge of 0, with one unpaired electron and 83% of the atoms' spin on one Ti, it has 6 O at 1.92 to 2.06 Å, where Ti had 6 O at 1.87 to 2.11 Å.", "The defect's own relaxation in HSE06 gained 0.01 eV at +1 and 0.03 eV at 0. With self-interaction taken out, the study in r²SCAN traps an electron 0.44 eV from the conduction-band bottom, at a charge of 0. Methods can differ by half an eV or more on such a carrier, even on one structure.", "The following capture's numbers are only for information, and aren't settled, since its level isn't. At a charge of 0 the defect can capture a hole from the valence-band top, which frees 3.27 eV. The atoms then move, by 3.0 amu^½ Å in mass-weighted distance, and give 0.76 eV to phonons, so the emission peaks at 2.50 eV. Of that relaxation, 0.09 eV is the correction for the cell's size, mostly for the ions' polarisation beyond it. The motion and its forces are only those within the cell. By the forces that set off that motion, the phonons' mean energy is 79 meV, and so the Huang–Rhys factor is 9.7. That makes the band 0.58 eV wide at half its height in the cold, and 0.61 eV at 300 K. The two states' parabolas cross 2.0 eV up, which is the classical barrier to capture without light. Any error in HSE06's gap passes into these energies.", "Where Ta has a partly filled d or f shell, its levels are less sure, since its starting structures and spins come from semilocal functionals, and a hybrid too can misplace such a shell. At a charge of −1 the extra electrons spread widely from each of the search's usual starting structures that settled in PBEsol, whose conduction band lies too low. So four distorted starting structures were relaxed again at a k-point where that band lies 0.11 eV higher. None gave a settled structure with those electrons localised in the gap. A DX centre isn't ruled out.", "In such a compound of Pb and Ti, HSE06's gap may be too wide as well as too narrow, and the levels' depths err with it."], "on DD-RSH-CAM": ["Our DFT code then relaxed the perfect cell and two of the defect's structures in DD-RSH-CAM, on the same lattice. The perfect cell's atoms moved by up to 0.06 Å, which gained 0.17 eV, and the defect's structures were given the same moves beforehand. The valence-band top and the gap of 4.42 eV are DD-RSH-CAM's by our DFT code for the crystal's own cell, whose atoms were relaxed likewise, but on a k-mesh and with its symmetry kept. That widened the gap by 0.05 eV. DD-RSH-CAM's share of exact exchange falls from 100% at short range to 16% at long range, which is the inverse of the crystal's electronic permittivity, and is half way between at 0.3 Å. Where a band edge is made of d levels whose shell isn't full, DD-RSH-CAM's gap can be far too wide: by 1 to 3 eV in the monoxides from MnO to NiO (Liu et al., 2020, J. Phys.: Condens. Matter 32, 015502). In our tests it is 0.7 eV too wide in TiO₂, whose shell is empty, and in LiCoO₂, whose cobalt has no moment, it is 6.5 eV where HSE06 gives 4.2.", "The study in r²SCAN has these doubts. An electron traps itself beside it by 0.44 eV, and in the perfect crystal by 0.39 eV, so the defect hardly binds it, and the energy and levels at a charge of 0 aren't counted. The hybrid started only from its structures, so a level beside a charge of 0 isn't settled here either.", "At each structure's end our DFT code searched for a lower electronic state, with the net spin free. The atoms were held in that search, so it can miss a state that is lower only once they have moved. For the states that count it found none more than 0.03 eV lower.", "With r²SCAN, VASP also relaxed the states that are stable or nearly so in a larger supercell, of 130 atoms whose images lie 12.8 Å apart, and corrected them likewise. That changed their energies by 0.00 eV at +1 and −0.04 eV at 0. DD-RSH-CAM wasn't run in that cell, and its energies at those charges are given the same changes. Any other charge takes the change of the nearest one that was repeated without a trapped carrier. Where its own electron is spread and not trapped, that state takes the change of the one without it.", "As the Fermi level rises through the gap, the defect's charge seems to go from +1 to 0. (+1/0) isn't settled, and came out 3.28 eV above the valence-band top and 1.14 eV below the conduction-band bottom. No negative state was found to be stable in the gap (but no starting structure put a second electron into the first one's distortion).", "Counting from the valence-band top, the study from r²SCAN's energies, in HSE06's gap of 3.9 eV, has (+1/0) at 3.44 eV. That puts (+1/0) 0.44 eV below HSE06's conduction-band bottom. That study's energy at a charge of 0 isn't plain r²SCAN's, whose self-interaction tends to spread a carrier. The trapped electron's energy is taken from its orbital, as calculated in the same structure without that carrier. Not all of that study's levels are settled.", "At a charge of +1, it has 6 O at 1.92 to 2.06 Å, where Ti had 6 O at 1.86 to 2.11 Å. At a charge of 0, with one unpaired electron and 85% of the atoms' spin on one Ti, it has 6 O at 1.92 to 2.06 Å, where Ti had 6 O at 1.86 to 2.11 Å.", "The defect's own relaxation in DD-RSH-CAM gained 0.01 eV at +1 and 0.06 eV at 0. With self-interaction taken out, the study in r²SCAN traps an electron 0.44 eV from the conduction-band bottom, at a charge of 0. Methods can differ by half an eV or more on such a carrier, even on one structure.", "The following capture's numbers are only for information, and aren't settled, since its level isn't. At a charge of 0 the defect can capture a hole from the valence-band top, which frees 3.28 eV. The atoms then move, by 3.0 amu^½ Å in mass-weighted distance, and give 0.79 eV to phonons, so the emission peaks at 2.49 eV. Of that relaxation, 0.07 eV is the correction for the cell's size, mostly for the ions' polarisation beyond it. The motion and its forces are only those within the cell. By the forces that set off that motion, the phonons' mean energy is 79 meV, and so the Huang–Rhys factor is 10.0. That makes the band 0.59 eV wide at half its height in the cold, and 0.62 eV at 300 K. The two states' parabolas cross 1.9 eV up, which is the classical barrier to capture without light. Any error in DD-RSH-CAM's gap passes into these energies.", "Where Ta has a partly filled d or f shell, its levels are less sure, since its starting structures and spins come from semilocal functionals, and a hybrid too can misplace such a shell. At a charge of −1 the extra electrons spread widely from each of the search's usual starting structures that settled in PBEsol, whose conduction band lies too low. So four distorted starting structures were relaxed again at a k-point where that band lies 0.11 eV higher. None gave a settled structure with those electrons localised in the gap. A DX centre isn't ruled out."]}, "run_times": ["HSE06 single point, with a search for lower states, in our DFT code, 2 runs (60 atoms): 95 to 232 s each on 8 vCPUs (AMD EPYC).", "HSE06 relaxation, with a search for lower states, in our DFT code, 3 runs (60 atoms): 218 to 2,833 s each on 8 vCPUs (AMD EPYC, Intel Xeon).", "HSE06 band edges of the host in our DFT code (10 atoms): 26 s on 16 vCPUs (AMD EPYC).", "HSE06 relaxation of the host's own cell in our DFT code (10 atoms): 149 s on 8 vCPUs (Intel Xeon).", "HSE06 band edges of the host in our DFT code (10 atoms): 80 s on 8 vCPUs (Intel Xeon).", "DD-RSH-CAM single point, with a search for lower states, in our DFT code, 2 runs (60 atoms): 190 to 562 s each on 8 vCPUs (AMD EPYC, Intel Xeon).", "DD-RSH-CAM relaxation, with a search for lower states, in our DFT code, 3 runs (60 atoms): 348 to 3,413 s each on 8 vCPUs (AMD EPYC, Intel Xeon).", "DD-RSH-CAM band edges of the host in our DFT code (10 atoms): 46 s on 16 vCPUs (AMD EPYC).", "DD-RSH-CAM relaxation of the host's own cell in our DFT code (10 atoms): 126 s on 8 vCPUs (AMD EPYC).", "DD-RSH-CAM band edges of the host in our DFT code (10 atoms): 94 s on 8 vCPUs (AMD EPYC).", "HSE06 single point of a reference in our DFT code, 2 runs (1 to 2 atoms): 27 to 37 s each on 8 vCPUs (AMD EPYC).", "r²SCAN single point, with a search for lower states, in our DFT code, 3 runs (60 atoms): 38 to 42 s each on 8 vCPUs (AMD EPYC).", "r²SCAN single point of a reference in our DFT code, 2 runs (1 to 2 atoms): 4 to 6 s each on 8 vCPUs (AMD EPYC)."]}